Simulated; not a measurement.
{"material": "amorphous SiO₂/largely crystalline HfO₂ with an oxide layer of 75% Dy and 25% Ti", "family": "dipole layers between amorphous silica and largely crystalline hafnia", "design": {"dopant": "Dy", "codopant": "Ti", "share": 25}, "added_cations_1e14_per_cm2": {"Dy": 5.44, "Ti": 1.81}, "method": "Learned potentials made this structure. NEP89 quenched the two films, and PET-MAD relaxed them, and then, with every mass set to 25 u, melted the middle of the stack at 5000 K, held it at 3200 K for 4.5 ps, cooled it to 1400 K in 9 ps and then to 100 K, and relaxed it. r²SCAN in our DFT code at 500 eV (PAW, Γ point, dipole correction) then relaxed it for up to 12 steps, towards 0.12 eV/Å. Atoms tagged 0 stayed where the potentials put them, and those tagged 2 moved as one body. The undoped stacks' and crystalline oxides' values were calculated beforehand in our DFT code, with the same PAW files. A threshold shift is the vacuum step of a blank, which is the same stack with a layer of HfO₂, less this stack's. The learned potential is poor for open 4f shells, so it melted Y in place of Dy, and only the DFT relaxation tells the two apart. There Dy is trivalent, with its 4f electrons held in the core, so their levels are left out of the gap.", "check_against_measurements": "This method missed its check: for six elements, differences between mean shifts were 0.32 V off, where 0.25 was allowed and predicting no change gives 0.44. That supports a large change's direction, and not its size. The other quantities are unchecked. Measured with Dy alone, in other stacks: about −0.25 V from a 1 nm cap, of which an unknown share reached the interface (Van Elshocht et al., Journal of Vacuum Science and Technology B 27, 209, 2009). Measured with Ti alone, in other stacks: about +0.25 V for 1 nm of its oxide (Maeng et al., Applied Physics Letters 96, 082905, 2010).", "limits": "There is no silicon channel, gate metal or fixed charge, and the layer was put at the interface by hand. The potentials have no explicit long-range electrostatics. PET-MAD's energies favour large dipoles more than r²SCAN's do, so it probably exaggerates differences between layers. The slab's free faces can set its gap. The melt's height is fixed by an assumed volume for each oxide, which the added thickness mostly repeats.", "note": "This is one small glass. Its step scatters from glass to glass by 0.6 to 1.2 V, depending on the layer, so only the mean of many is a prediction. A state's shares are as our DFT code divides it among the atoms, and another division would give other shares.", "caution": "Some of these results are doubtful; see the notes after them.", "zero_of_the_shifts": "The blank only adds HfO₂ to HfO₂, which should shift nothing, yet its vacuum step lies 0.26 ± 0.05 V from that of the stack with no layer, for an unknown cause. So the zero of these shifts is unsure by about that much, and those from the blank were mostly more negative than the measured ones. This layer's mean shift is negative from the blank and positive from the stack with no layer, so the calculation doesn't show which way it moves a threshold.", "threshold_shift_of_all_cells_V": {"mean": -0.188, "standard_error": 0.069, "cells": 127, "mean_from_the_stack_with_no_layer": 0.077}, "r2SCAN": {"vacuum_step_hafnia_less_silica_eV": -0.302, "slab_gap_eV": 3.565, "highest_filled_state_shares": {"Si": 0.0, "O": 0.95, "Hf": 0.04, "Dy": 0.0, "Ti": 0.0}, "lowest_empty_state_shares": {"Si": 0.01, "O": 0.21, "Hf": 0.01, "Dy": 0.03, "Ti": 0.74}, "threshold_shift_V": -1.238, "largest_force_left_eV_per_angstrom": 0.093, "dopants": {"Dy": {"effective_coordination_number": 5.08, "oxygen_bond_angstrom": 2.246, "share_of_its_oxygens_on_Si": 0.26, "share_of_its_oxygens_on_Hf": 0.67}, "Ti": {"effective_coordination_number": 4.15, "oxygen_bond_angstrom": 1.865, "share_of_its_oxygens_on_Si": 0.4, "share_of_its_oxygens_on_Hf": 0.5}}, "Si_O_Si_bridges": 44, "oxygens_on_one_Si": 8, "O_O_bonds": 0}, "structure_from_the_learned_potentials": {"cell_angstrom": [10.5, 10.5, 30.0], "elements": "Si O Si O O O O Si Si Si O Si Si O O O O O Si O O O Si Si O O Si O O Si Si O Si O O O O O Si O O Si O O O O O Si Si O O O O Si Si O O O O O O Si Si O O O O Si O Si O O O Hf Hf O Hf Hf O Hf Hf O O O O O O O O O Hf Hf Hf O O O O O O O Hf Hf Hf Hf O O O O Hf O O O Hf O O Hf O O O O O Hf O O O O O Hf O O O O Hf O Hf Hf Hf Hf O O O O O Hf Dy Dy O Ti Dy O O O Dy O O O O O Dy O Dy O O O Ti", "tags": "111110010000110110011101010101100001001110000101001011000001110010111011222111211211211111222111121211121212111112122212112122121112111112111221111111111111111111111", "positions_angstrom": [[6.761, 6.26, 10.161], [9.103, 9.752, 13.184], [1.525, 4.284, 10.844], [3.356, 1.205, 12.328], [7.022, 0.623, 9.661], [4.228, 0.771, 6.313], [3.615, 0.023, 8.668], [9.866, 6.312, 10.38], [8.544, 1.323, 6.429], [1.654, 8.799, 6.933], [7.317, 7.693, 6.41], [6.32, 3.353, 6.465], [7.103, 7.433, 15.362], [7.069, 3.002, 10.561], [10.498, 6.438, 8.854], [7.299, 6.597, 13.964], [0.171, 5.099, 11.162], [3.289, 8.769, 6.764], [4.272, 9.977, 7.283], [6.334, 7.647, 10.901], [0.602, 0.732, 12.545], [5.744, 8.247, 15.569], [1.027, 1.058, 6.144], [6.268, 2.076, 9.467], [3.034, 5.487, 8.33], [4.807, 1.807, 10.164], [7.544, 6.204, 7.053], [8.264, 5.885, 10.768], [8.376, 9.32, 8.293], [4.75, 0.855, 11.497], [7.188, 2.472, 12.118], [3.107, 3.1, 7.439], [0.102, 6.146, 7.275], [7.594, 2.522, 5.88], [7.888, 10.376, 6.013], [8.619, 1.717, 12.307], [9.104, 5.886, 6.746], [1.35, 9.315, 8.475], [1.841, 1.449, 11.781], [9.477, 0.028, 10.509], [10.09, 7.627, 11.241], [2.081, 4.222, 7.974], [1.308, 1.248, 7.75], [0.946, 4.78, 6.967], [2.177, 1.953, 5.366], [1.623, 3.054, 11.913], [8.712, 1.345, 8.073], [4.782, 8.161, 11.225], [7.343, 9.203, 7.013], [6.665, 4.953, 6.473], [5.987, 1.373, 12.426], [1.139, 9.95, 5.886], [4.78, 9.787, 11.17], [3.8, 5.883, 9.768], [8.544, 0.18, 9.197], [5.803, 9.532, 7.405], [6.145, 2.661, 7.944], [0.892, 7.412, 6.625], [7.179, 6.339, 8.632], [7.051, 3.688, 13.128], [1.403, 3.679, 9.348], [9.558, 0.437, 12.099], [2.012, 0.276, 8.861], [4.918, 3.121, 5.628], [2.868, 5.186, 10.923], [10.025, 1.533, 5.784], [1.747, 0.873, 10.296], [9.216, 9.912, 14.897], [5.356, 5.368, 10.069], [3.613, 2.255, 6.139], [3.885, 7.498, 9.985], [8.367, 8.54, 15.328], [2.039, 9.618, 22.785], [9.045, 7.947, 23.915], [0.306, 5.51, 22.307], [0.037, 6.131, 20.395], [9.027, 2.61, 21.711], [7.338, 5.668, 18.401], [9.054, 4.521, 22.812], [5.538, 2.508, 17.708], [5.639, 7.958, 20.267], [7.295, 6.702, 24.043], [3.743, 6.648, 16.657], [7.217, 1.045, 21.518], [5.543, 1.555, 23.489], [2.123, 1.392, 19.674], [7.398, 8.939, 20.535], [5.795, 4.318, 18.564], [10.494, 6.745, 14.713], [5.603, 9.666, 18.838], [3.786, 0.22, 23.322], [7.287, 0.219, 23.334], [5.542, 7.956, 23.908], [3.903, 8.961, 20.775], [3.8, 3.602, 21.234], [2.761, 1.164, 15.181], [2.12, 3.936, 18.772], [3.797, 9.142, 24.625], [5.559, 7.098, 18.438], [9.045, 1.551, 23.505], [0.121, 0.673, 19.373], [0.377, 4.771, 15.077], [3.91, 0.232, 19.591], [3.806, 5.514, 22.305], [3.78, 6.3, 20.364], [2.044, 1.555, 23.487], [7.283, 6.307, 20.337], [2.034, 7.048, 22.108], [2.144, 2.288, 17.504], [3.807, 1.105, 21.524], [8.931, 1.703, 19.878], [0.136, 2.454, 18.171], [2.084, 2.56, 21.636], [5.556, 4.528, 22.802], [9.026, 7.143, 18.338], [0.284, 0.217, 23.332], [5.536, 7.047, 22.103], [3.795, 6.7, 24.046], [5.519, 1.726, 19.722], [0.291, 9.137, 24.634], [2.981, 8.845, 15.708], [7.362, 0.351, 19.511], [7.285, 9.14, 24.634], [1.644, 6.69, 18.541], [2.054, 4.525, 22.804], [0.296, 6.696, 24.052], [7.303, 3.604, 21.288], [7.31, 5.512, 22.305], [0.307, 3.618, 21.043], [7.204, 1.366, 17.735], [1.303, 3.117, 15.785], [5.544, 9.62, 22.773], [4.441, 8.418, 17.188], [0.527, 8.966, 20.18], [0.274, 4.726, 18.901], [9.195, 7.991, 20.143], [5.554, 2.616, 21.701], [2.041, 7.95, 23.914], [1.24, 0.302, 17.407], [9.091, 9.872, 18.886], [0.308, 1.086, 21.484], [9.048, 7.044, 22.107], [9.039, 9.614, 22.788], [2.224, 7.83, 20.112], [0.216, 7.506, 16.902], [9.191, 7.392, 13.143], [8.774, 4.317, 18.421], [6.9, 4.561, 14.748], [8.812, 2.577, 16.706], [0.232, 9.443, 15.257], [4.251, 7.648, 12.618], [2.252, 5.088, 14.197], [3.768, 5.33, 18.33], [8.992, 4.114, 14.993], [8.839, 0.835, 15.388], [3.957, 1.139, 17.733], [7.255, 6.165, 16.376], [6.674, 3.311, 16.077], [3.372, 3.3, 14.666], [3.015, 9.036, 18.524], [3.761, 6.699, 14.442], [3.843, 3.463, 16.789], [0.28, 5.348, 16.944], [5.087, 4.888, 14.529], [1.888, 10.276, 15.775]]}, "structure_after_r2SCAN": {"cell_angstrom": [10.5, 10.5, 30.0], "elements": "Si O Si O O O O Si Si Si O Si Si O O O O O Si O O O Si Si O O Si O O Si Si O Si O O O O O Si O O Si O O O O O Si Si O O O O Si Si O O O O O O Si Si O O O O Si O Si O O O Hf Hf O Hf Hf O Hf Hf O O O O O O O O O Hf Hf Hf O O O O O O O Hf Hf Hf Hf O O O O Hf O O O Hf O O Hf O O O O O Hf O O O O O Hf O O O O Hf O Hf Hf Hf Hf O O O O O Hf Dy Dy O Ti Dy O O O Dy O O O O O Dy O Dy O O O Ti", "tags": "111110010000110110011101010101100001001110000101001011000001110010111011222111211211211111222111121211121212111112122212112122121112111112111221111111111111111111111", "positions_angstrom": [[6.752, 6.261, 10.162], [8.895, 9.934, 13.051], [1.539, 4.318, 10.845], [3.366, 1.152, 12.291], [7.012, 0.616, 9.634], [4.228, 0.771, 6.313], [3.615, 0.023, 8.668], [9.877, 6.322, 10.386], [8.544, 1.323, 6.429], [1.654, 8.799, 6.933], [7.317, 7.693, 6.41], [6.32, 3.353, 6.465], [6.704, 7.583, 15.116], [7.08, 3.04, 10.47], [10.498, 6.438, 8.854], [6.93, 6.748, 13.73], [0.155, 5.083, 11.143], [3.289, 8.769, 6.764], [4.272, 9.977, 7.283], [6.341, 7.666, 10.886], [0.555, 0.826, 12.532], [5.333, 8.368, 15.324], [1.027, 1.058, 6.144], [6.265, 2.072, 9.45], [3.034, 5.487, 8.33], [4.797, 1.843, 10.139], [7.544, 6.204, 7.053], [8.255, 5.926, 10.795], [8.376, 9.32, 8.293], [4.769, 0.872, 11.461], [7.135, 2.582, 12.054], [3.107, 3.1, 7.439], [0.102, 6.146, 7.275], [7.594, 2.522, 5.88], [7.888, 10.376, 6.013], [8.637, 1.956, 12.267], [9.104, 5.886, 6.746], [1.35, 9.315, 8.475], [1.856, 1.453, 11.776], [9.467, 0.124, 10.507], [10.074, 7.663, 11.195], [2.081, 4.222, 7.974], [1.308, 1.248, 7.75], [0.946, 4.78, 6.967], [2.177, 1.953, 5.366], [1.724, 3.082, 11.909], [8.712, 1.345, 8.073], [4.777, 8.214, 11.128], [7.343, 9.203, 7.013], [6.665, 4.953, 6.473], [6.043, 1.371, 12.342], [1.139, 9.95, 5.886], [4.844, 9.828, 11.058], [3.803, 5.917, 9.744], [8.544, 0.18, 9.197], [5.803, 9.532, 7.405], [6.145, 2.661, 7.944], [0.892, 7.412, 6.625], [7.179, 6.339, 8.632], [6.749, 3.837, 12.936], [1.426, 3.684, 9.357], [9.501, 0.618, 12.069], [2.012, 0.276, 8.861], [4.918, 3.121, 5.628], [2.85, 5.266, 10.908], [10.025, 1.533, 5.784], [1.73, 0.884, 10.29], [8.863, 10.056, 14.769], [5.344, 5.387, 10.071], [3.613, 2.255, 6.139], [3.932, 7.538, 9.858], [7.941, 8.718, 15.1], [1.571, 9.804, 22.515], [8.577, 8.132, 23.645], [-0.162, 5.696, 22.037], [-0.448, 6.307, 20.126], [8.555, 2.794, 21.448], [6.879, 5.85, 18.158], [8.587, 4.706, 22.542], [5.089, 2.71, 17.468], [5.18, 8.145, 20.005], [6.828, 6.887, 23.773], [3.256, 6.88, 16.423], [6.758, 1.237, 21.25], [5.075, 1.74, 23.22], [1.671, 1.593, 19.424], [6.939, 9.129, 20.268], [5.339, 4.516, 18.327], [10.021, 6.931, 14.485], [5.144, 9.856, 18.572], [3.318, 0.405, 23.052], [6.819, 0.404, 23.064], [5.075, 8.141, 23.639], [3.442, 9.175, 20.51], [3.336, 3.798, 20.965], [2.297, 1.412, 14.944], [1.666, 4.135, 18.523], [3.33, 9.327, 24.355], [5.12, 7.284, 18.171], [8.578, 1.736, 23.235], [-0.332, 0.871, 19.114], [-0.071, 4.971, 14.837], [3.45, 0.442, 19.334], [3.338, 5.699, 22.035], [3.331, 6.508, 20.097], [1.577, 1.74, 23.217], [6.822, 6.504, 20.079], [1.566, 7.233, 21.838], [1.703, 2.504, 17.246], [3.347, 1.304, 21.263], [8.472, 1.896, 19.6], [-0.311, 2.656, 17.921], [1.624, 2.751, 21.376], [5.088, 4.713, 22.532], [8.557, 7.338, 18.084], [-0.183, 0.402, 23.062], [5.068, 7.232, 21.833], [3.327, 6.885, 23.776], [5.057, 1.915, 19.466], [-0.177, 9.322, 24.364], [2.694, 9.12, 15.392], [6.915, 0.532, 19.245], [6.817, 9.325, 24.364], [1.203, 6.884, 18.289], [1.587, 4.71, 22.534], [-0.172, 6.881, 23.782], [6.836, 3.793, 21.023], [6.843, 5.697, 22.035], [-0.157, 3.803, 20.771], [6.738, 1.546, 17.476], [0.902, 3.368, 15.552], [5.077, 9.805, 22.503], [4.037, 8.633, 16.94], [0.073, 9.143, 19.92], [-0.198, 4.876, 18.663], [8.737, 8.176, 19.891], [5.088, 2.808, 21.444], [1.574, 8.136, 23.644], [0.834, 0.53, 17.171], [8.647, 10.064, 18.616], [-0.161, 1.274, 21.218], [8.58, 7.229, 21.837], [8.571, 9.8, 22.518], [1.783, 8.031, 19.846], [-0.222, 7.667, 16.718], [8.791, 7.604, 12.901], [8.304, 4.493, 18.183], [6.512, 4.747, 14.543], [8.359, 2.762, 16.513], [-0.15, 9.553, 15.186], [4.128, 7.751, 12.476], [1.821, 5.316, 13.953], [3.304, 5.53, 18.073], [8.562, 4.276, 14.806], [8.495, 0.992, 15.223], [3.51, 1.336, 17.47], [6.845, 6.311, 16.127], [6.242, 3.509, 15.858], [2.939, 3.543, 14.438], [2.57, 9.216, 18.24], [3.361, 6.881, 14.238], [3.409, 3.681, 16.558], [-0.185, 5.518, 16.708], [4.69, 5.078, 14.306], [1.521, 10.473, 15.563]]}, "notes_on_the_results": {"known_limit": "Where our DFT code holds a lanthanide's 4f shell in the core, it uses pslibrary's PAW files with an added f projector. That projector was set by agreement with VASP, so a repeat in VASP isn't wholly independent. "}, "run_times": ["melt and quench of 2 cells with the learned potential PET-MAD, 64 runs (165 atoms): 1,990 to 5,839 s each on 4 vCPUs (AMD EPYC, Intel Xeon).", "r²SCAN relaxation in our DFT code, 128 runs (165 atoms): 114 to 1,464 s each on 16 vCPUs (AMD EPYC, Intel Xeon).", "HSE06 single point in our DFT code, 4 runs (165 atoms): 517 to 882 s each on 16 vCPUs (AMD EPYC)."]}